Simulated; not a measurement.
{"material": "C2/m TaSb₂(001) on Cmcm ScGe(111)", "family": "joints between two conductors", "design": {"substrate": "ScGe", "film": "TaSb2", "fit": 1}, "method": "One abrupt interface between two stoichiometric slabs in vacuum, at 0 K, with the film strained to the substrate. Indices are on the axes of each space group's standard setting. Each crystal was relaxed beforehand in r²SCAN+rVV10 in VASP. The learned potential PET-MAD ranked its faces and endings, and with D3 chose the arrangement, and but for magnetic metals and some other magnets set the film's thinning and inner displacements and each slab's far face, which DFT holds as they are. r²SCAN+rVV10 in our DFT code (PAW, 480 eV, dipole correction) relaxed up to 6 Å on each side of the interface, and the same atoms of each slab alone, for up to three pairs of endings. The values are those of the pair with the highest work of separation less the cost of its two cuts, which is the potential's less what the bare slabs gain in DFT.", "check_against_measurements": {"summary": "The works were compared with published values for 30 pairs. The 6 pairs of solid elements, whose values rest on estimated surface energies, were 0.27 J/m² off (root mean square), but the 24 of a metal on a carbide, nitride or boride, mostly measured as liquid drops and then raised by 28% (the median by which the solid metals' calculated surface energies exceed their liquids' measured surface tensions), were 1.3 J/m² too high on average, and their differences hardly beat predicting none (1.15 against 1.26 J/m²). The work functions of 41 faces, nearly all of elements, were 0.31 eV off, and 0.11 eV too low on average. Works between other compounds, and the distance, are unchecked. About a fifth of the library was added after this comparison: most of its magnets, ordered alloys and semimetals, every crystal of over 24 atoms, and those with Pr, Nd or a noble gas.", "properties": {"work of separation": {"bar": "missed, with an error in a change of 1.18 J/m², against a bar of 0.45 and 1.44 for predicting no change", "least_change_taken_as_resolved": "1.45 J/m²"}, "contact potential": {"bar": "missed, with an error in a change of 0.41 eV, against a bar of 0.30 and 0.82 for predicting no change", "least_change_taken_as_resolved": "0.45 eV"}}}, "warnings": ["Nothing tests how far the two crystals would react in time, or whether this interface could be grown. Other faces, endings or oxygen contents can give very different values."], "caution": "Some of these results are doubtful; see the notes after them.", "substrate": {"formula": "ScGe", "space_group": "Cmcm", "lattice_lengths_A": [4.009, 10.064, 3.758], "face": "(111)", "cells_in_the_ending": 1, "outer_planes_before_relaxing": "ScGe, ScGe at 0.8 Å, ScGe at 2.7 Å", "on_the_relaxed_bare_face": "each element's outermost atom lies at a depth of 0.0 Å for Ge and 0.3 Å for Sc", "bare_work_function_eV": 4.18}, "film": {"formula": "TaSb2", "space_group": "C2/m", "lattice_lengths_A": [10.245, 3.672, 8.328], "face": "(001)", "cells_in_the_ending": 1, "outer_planes_before_relaxing": "Ta, Sb at 0.6 Å, Sb at 2.2 Å, Ta at 2.7 Å", "on_the_relaxed_bare_face": "each element's outermost atom lies at a depth of 0.0 Å for Sb and 0.1 Å for Ta", "note": "The lattice lengths are the unstrained crystal's, and the bare levels the strained film's.", "bare_work_function_eV": 3.8}, "fit": "3 cells of TaSb₂(001) on 2 of ScGe(111), with [1-10] along [1-10], in 57.3 Å² and 76 atoms; the film is strained by +4.6% and −2.9% in the plane and −0.5% along its normal", "values": {"work_of_separation_J_per_m2": 2.53, "shortest_distance_across_A": 2.59, "contact_potential_eV": -0.38}, "standard_errors": {}, "definitions": {"work_of_separation_J_per_m2": "The energy to part the interface into two relaxed slabs, with the film still strained.", "shortest_distance_across_A": "The shortest distance between an atom of the substrate and one of the film.", "contact_potential_eV": "The film's work function less the substrate's, on the bare faces that join."}, "search": ["the learned potential PET-MAD, with D3's dispersion, relaxed 48 placings of 3 pairs of endings, and has a work of separation of 2.68 J/m² for this one", "ScGe ends, before relaxing and in one cell of its face, in ScGe, ScGe at 0.8 Å, ScGe at 2.7 Å", "TaSb₂ ends, before relaxing and in one cell of its face, in Ta, Sb at 0.6 Å, Sb at 2.2 Å, Ta at 2.7 Å"], "other_endings": ["in the same DFT with TaSb₂ ending in Sb, Ta at 2.0 Å, Sb at 2.5 Å, which ranks 0.94 J/m² behind: contact potential +0.49 eV and work of separation 1.45 J/m², with a bare work function of 4.67 eV for TaSb₂ and Sb–Sc nearest across (its joined cell's furthest atom, of Sb, moved 0.82 Å; less sure, for a rearranged bare slab)", "in the same DFT with TaSb₂ ending in Sb, Sb at 0.5 Å, Ta at 2.5 Å, which ranks 1.26 J/m² behind: contact potential +0.47 eV and work of separation 1.28 J/m², with a bare work function of 4.65 eV for TaSb₂ and Sb–Ge nearest across (its joined cell's furthest atom, of Ge, moved 0.28 Å)"], "bonding": "shortest distance across 2.59 Å (Ta–Ge, the film's atom first); contacts within 1.17 times their covalent radii and 0.7 Å of both atoms' shortest: Ta–Ge 10.5 per nm² at 2.59–3.01 Å, Sb–Sc 8.7 per nm² at 2.94–3.43 Å, Ta–Sc 7.0 per nm² at 2.97–3.07 Å, Sb–Ge 1.7 per nm² at 3.03 Å", "structure": {"cell_A": [[5.417, 0.0, 0.0], [-2.45, 10.582, 0.0], [0.0, 0.0, 40.32]], "symbols": "Ge Sc Sc Ge Ge Sc Sc Ge Ge Sc Sc Ge Ge Sc Sc Ge Ge Sc Sc Ge Ge Sc Sc Ge Ge Sc Sc Ge Ge Sc Sc Ge Ge Sc Sc Ge Ge Sc Sc Ge Sb Sb Ta Sb Sb Ta Sb Sb Ta Sb Sb Ta Sb Sb Ta Sb Sb Ta Sb Sb Ta Sb Sb Ta Sb Sb Ta Sb Sb Ta Sb Sb Ta Sb Sb Ta", "substrate_atoms": 40, "positions_from_the_learned_potential_A": [[4.45, 1.57, 7.27], [0.28, 4.14, 7.58], [1.67, 1.01, 8.09], [2.96, 3.48, 8.03], [-0.89, 4.32, 10.02], [4.25, 1.56, 10.11], [1.7, 3.62, 10.69], [1.39, 0.86, 10.83], [3.06, 1.69, 12.62], [4.24, 4.22, 12.75], [0.21, 0.98, 13.35], [1.39, 3.5, 13.47], [3.09, 4.35, 15.27], [2.76, 1.58, 15.4], [0.25, 3.68, 16.01], [-0.11, 0.92, 16.12], [1.61, 1.75, 17.91], [2.98, 4.22, 18.01], [4.19, 1.13, 18.7], [0.32, 3.76, 18.85], [0.52, 6.86, 7.27], [1.76, 9.43, 7.58], [3.15, 6.3, 8.09], [-0.97, 8.77, 8.03], [0.59, 9.62, 10.02], [0.32, 6.85, 10.11], [3.18, 8.91, 10.69], [2.87, 6.15, 10.83], [-0.87, 6.99, 12.62], [0.31, 9.51, 12.75], [1.69, 6.27, 13.35], [2.87, 8.79, 13.47], [-0.95, 9.63, 15.31], [-1.17, 6.85, 15.45], [1.63, 8.95, 15.86], [1.47, 6.19, 16.05], [3.15, 6.9, 18.63], [-1.18, 9.59, 18.13], [0.41, 6.48, 18.49], [1.51, 9.01, 18.47], [3.63, 6.55, 33.05], [0.82, 7.69, 32.43], [-0.62, 6.19, 30.4], [2.17, 5.17, 29.9], [0.53, 7.72, 28.27], [3.32, 6.73, 27.71], [1.95, 5.23, 25.72], [-0.64, 6.23, 25.25], [-1.04, 8.29, 23.26], [1.75, 7.2, 22.83], [-0.82, 6.28, 21.18], [1.93, 5.27, 20.68], [-0.79, 10.08, 33.05], [4.25, 0.63, 32.43], [0.37, 9.72, 30.4], [3.16, 8.69, 29.9], [3.97, 0.66, 28.27], [-1.11, 10.25, 27.71], [2.94, 8.76, 25.72], [0.35, 9.75, 25.25], [2.39, 1.22, 23.26], [5.18, 0.2, 22.7], [0.07, 9.81, 21.02], [2.82, 8.69, 20.7], [2.65, 3.03, 33.05], [-0.17, 4.16, 32.43], [3.81, 2.66, 30.4], [1.18, 1.64, 29.9], [-0.46, 4.19, 28.27], [2.33, 3.2, 27.71], [0.96, 1.71, 25.72], [3.79, 2.7, 25.25], [3.41, 4.71, 23.25], [0.78, 3.68, 22.77], [3.61, 2.8, 21.08], [1.04, 1.74, 20.58]], "relaxed_positions_A": [[4.45, 1.57, 7.27], [0.28, 4.14, 7.58], [1.67, 1.01, 8.09], [2.96, 3.48, 8.03], [-0.89, 4.32, 10.02], [4.25, 1.56, 10.11], [1.7, 3.62, 10.69], [1.39, 0.86, 10.83], [3.06, 1.69, 12.62], [4.24, 4.22, 12.75], [0.21, 0.98, 13.35], [1.39, 3.5, 13.47], [3.1, 4.35, 15.28], [2.75, 1.6, 15.41], [0.25, 3.69, 16.01], [-0.1, 0.93, 16.13], [1.62, 1.76, 17.92], [2.96, 4.22, 18.02], [4.19, 1.11, 18.7], [0.31, 3.77, 18.87], [0.52, 6.86, 7.27], [1.76, 9.43, 7.58], [3.15, 6.3, 8.09], [-0.97, 8.77, 8.03], [0.59, 9.62, 10.02], [0.32, 6.85, 10.11], [3.18, 8.91, 10.69], [2.87, 6.15, 10.83], [-0.87, 6.99, 12.62], [0.31, 9.51, 12.75], [1.69, 6.27, 13.35], [2.87, 8.79, 13.47], [-0.93, 9.64, 15.3], [-1.19, 6.87, 15.45], [1.65, 8.94, 15.92], [1.44, 6.17, 16.07], [3.05, 6.98, 18.42], [-1.18, 9.6, 18.11], [0.3, 6.48, 18.5], [1.5, 8.99, 18.54], [3.64, 6.62, 33.08], [0.82, 7.75, 32.46], [-0.62, 6.25, 30.43], [2.17, 5.23, 29.93], [0.53, 7.78, 28.3], [3.32, 6.79, 27.74], [1.95, 5.3, 25.75], [-0.64, 6.29, 25.27], [-1.03, 8.36, 23.28], [1.77, 7.24, 22.82], [-0.83, 6.34, 21.21], [1.95, 5.31, 20.67], [-0.79, 10.14, 33.08], [4.26, 0.7, 32.46], [0.37, 9.78, 30.43], [3.16, 8.76, 29.93], [3.97, 0.73, 28.3], [-1.11, 10.32, 27.74], [2.94, 8.82, 25.75], [0.35, 9.82, 25.27], [2.41, 1.29, 23.29], [5.22, 0.23, 22.71], [0.09, 9.89, 21.06], [2.87, 8.71, 20.71], [2.65, 3.09, 33.08], [-0.17, 4.22, 32.46], [3.81, 2.73, 30.43], [1.18, 1.7, 29.93], [-0.46, 4.25, 28.3], [2.33, 3.26, 27.74], [0.96, 1.77, 25.75], [3.79, 2.76, 25.27], [3.41, 4.77, 23.28], [0.8, 3.71, 22.77], [3.59, 2.84, 21.1], [1.03, 1.78, 20.58]], "largest_force_eV_per_A": 0.023}, "notes_on_the_results": {"warnings": ["TaSb₂ has few states at its Fermi level, which its faces, strain or doping can therefore move, and it's calculated without spin–orbit coupling."]}, "run_times": ["structure search with the learned potential PET-MAD and D3 (76 atoms): 130 s on 16 vCPUs (AMD EPYC).", "r²SCAN+rVV10 relaxation of a slab in our DFT code, 7 runs (36 to 76 atoms): 61 to 384 s each on 16 vCPUs (Intel Xeon).", "r²SCAN+rVV10 single point of a slab in our DFT code, 3 runs (76 atoms): 302 to 409 s each on 60 vCPUs (Intel Xeon).", "r²SCAN+rVV10 single point of a slab in our DFT code, 4 runs (36 to 40 atoms): 111 to 209 s each on 16 vCPUs (AMD EPYC, Intel Xeon)."]}